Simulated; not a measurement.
{"formula": "LaRu6Ge3Si", "space_group": "P-6m2", "property": "relaxed structure and formation energy", "method": {"name": "r²SCAN", "program": "dft", "known_error": "On alloys and other crystals with few anions or none in our tests, it missed measured formation enthalpies by 0.05 eV per atom and volumes by 1.5% on average. Its competing phases and elements may have used any of our builds. Put on one zero, their energies agreed within 0.13 meV per atom in nine of ten, but about one magnetic run in fifty ended in another state."}, "notes": ["A learned potential took the relaxation's first steps, and DFT finished it. No distortion of lower symmetry was looked for, except any that an order of spins or orbitals brings, so the crystal may be unstable against one.", "The hull is built from a list of measured and predicted phases of these elements, in the same method. Most of those were relaxed by a learned potential and then loosely by DFT, which in a few left the potential's cell as it was.", "In our tests the cohesive energies of 22 transition metals missed by 0.4 eV per atom on average, and a compound carries its elements' errors in proportion.", "The states at the Fermi level are averaged over about 0.1 eV.", "A label such as Ru1 counts that element's sites, in the structure's order.", "Our list of phases has no other structure of this formula, so none was compared."], "structure": {"cell": {"a": 7.124, "c": 3.889}, "sites": [["La", "1a", 0, 0, 0], ["Ru", "3j", 0.5348, 0.4652, 0], ["Ru", "3k", 0.2084, 0.7916, 0.5], ["Ge", "3k", 0.8022, 0.1978, 0.5], ["Si", "1c", "1/3", "2/3", 0]], "relaxed_in": "r²SCAN", "before_relaxation": {"source": "a calculated one from the Open Quantum Materials Database", "space_group": "P-6m2", "cell": {"a": 7.173, "c": 3.911}, "sites": [["La", "1a", 0, 0, 0], ["Ru", "3j", 0.5345, 0.4655, 0], ["Ru", "3k", 0.2078, 0.7922, 0.5], ["Ge", "3k", 0.8027, 0.1973, 0.5], ["Si", "1c", "1/3", "2/3", 0]]}}, "values": {"formation_energy_eV_per_atom": -0.421, "energy_above_hull_meV_per_atom": 84, "cohesive_energy_eV_per_atom": 5.7, "band_gap_eV": 0.0, "states_at_fermi_level_per_eV_per_atom": 0.7, "unenhanced_sommerfeld_coefficient_mJ_per_K2_per_mol_of_atoms": 1.66, "density_g_per_cm3": 9.63, "volume_Å3_per_atom": 15.54, "magnetic_order": "none", "dimensions_of_bonding": 3, "is_polar": false, "nearest_neighbours_Å": {"Ru–Si": 2.48, "Ru–Ge": 2.51, "La–Ge": 3.12}, "neighbours": {"La": "6 Ge at 3.12 Å, 12 Ru (6 at 3.22 and 6 at 3.59 Å) and 2 La at 3.89 Å", "Ru1": "1 Si at 2.49 Å, 4 Ge at 2.55 Å, 6 Ru (2 at 2.82 and 4 at 2.92 Å) and 2 La at 3.59 Å", "Ru2": "2 Si at 2.48 Å, 2 Ge at 2.51 Å, 6 Ru (2 at 2.67 and 4 at 2.92 Å) and 2 La at 3.22 Å", "Ge": "6 Ru (2 at 2.51 and 4 at 2.55 Å), 2 Ge at 2.90 Å and 2 La at 3.12 Å", "Si": "9 Ru (6 at 2.48 and 3 at 2.49 Å)"}, "shortest_distances_of_other_pairs_Å": {"Si–Si": 3.89}, "lowest_mixture_of_other_formulas": [{"formula": "LaRu2Ge2", "space_group": "I4/mmm", "share_of_atoms": 0.455, "formation_energy_eV_per_atom": -0.738, "structure_is_from": "the Materials Project"}, {"formula": "Ru", "share_of_atoms": 0.212}, {"formula": "RuSi", "space_group": "P2_13", "share_of_atoms": 0.182, "formation_energy_eV_per_atom": -0.66, "structure_is_from": "the Materials Project"}, {"formula": "Ru2Ge3", "space_group": "Pbcn", "share_of_atoms": 0.151, "formation_energy_eV_per_atom": -0.326, "structure_is_from": "the Materials Project"}], "energy_above_that_mixture_meV_per_atom": 84}, "notes_on_the_results": {"notes": ["The formation energy is relative to double hcp La, hcp Ru, diamond Ge and diamond Si.", "No lower state came from starting with parallel or opposed spins."]}, "run_times": {"relaxation_and_ground_state": ["The learned potential PET-MAD, first guess at the structure, which DFT may not use (11 atoms): 15 s on 4 vCPUs (AMD EPYC).", "r²SCAN single point, 11 runs (11 atoms): from 19 s (225 k-points, light settings) to 67 s (225 k-points, spin-polarised, light settings) on 4 vCPUs (Intel Xeon), summing to 6.8 min.", "r²SCAN single point, 3 runs (spin-polarised, light settings): from 21 s (22 atoms, 5×5×5 k-mesh) to 45 s (22 atoms, 162 k-points) on 16 vCPUs (Intel Xeon), summing to 98 s.", "r²SCAN relaxation (11 atoms, 270 k-points, 5 steps): 15 s on 16 vCPUs (Intel Xeon).", "r²SCAN single point with band energies (11 atoms, 360 k-points, bands at 128 k-points): 22 s on 16 vCPUs (Intel Xeon).", "Together these used 64 vCPU-minutes."]}}